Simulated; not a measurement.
{"formula": "BaSn2S5", "space_group": "Pccn", "property": "relaxed structure and ground state", "method": {"name": "optB86b-vdW", "program": "VASP 6.6.1", "in_general": "The crystal is relaxed with density functional theory in VASP, a plane-wave PAW code, using optB86b-vdW, a nonlocal van der Waals functional, with spin. DFT starts from a learned potential's guess (PET-MAD or PET-OMat) where that lies near the starting structure, and from the starting structure too where the guess goes far. A few collinear magnetic orders are tried wherever a moment survives, and the relaxation keeps the starting symmetry unless such an order lowers it. All this is at 0 K, for perfectly ordered crystals, without zero-point energy, spin–orbit coupling or a Hubbard U. VASP gives the energies, forces and stresses, and our own optimiser moves the atoms and the cell, with the stress corrected for the finite cutoff."}, "values": {"volume_Å3_per_atom": 25.24, "density_g_per_cm3": 4.4, "formation_energy_eV_per_atom": -0.936, "band_gap_eV": 1.44, "least_direct_gap_eV": 1.51, "magnetic_order": "none"}, "structure": {"cell": {"a": 6.703, "b": 10.704, "c": 11.257}, "sites": [["Ba", "4c", 0.25, 0.25, 0.1971], ["Sn", "8e", 0.2461, 0.56, 0.4708], ["S", "4d", 0.25, 0.75, 0.3388], ["S", "8e", 0.0507, 0.5292, 0.6534], ["S", "8e", 0.0722, 0.1382, 0.4379]], "relaxed_in": "optB86b-vdW", "starting_structure": "a measured one from the Crystallography Open Database", "before_relaxation": {"space_group": "Pccn", "cell": {"a": 6.674, "b": 10.607, "c": 11.394}, "sites": [["Ba", "4c", 0.25, 0.25, 0.198], ["Sn", "8e", 0.2465, 0.5596, 0.4728], ["S", "4d", 0.25, 0.75, 0.3455], ["S", "8e", 0.0501, 0.5292, 0.6492], ["S", "8e", 0.0702, 0.1349, 0.4349]]}}, "measured": ["Measured at an unlisted temperature: a = 6.674 Å, b = 10.607 Å and c = 11.394 Å (Luo et al., Inorganic Chemistry, 2012; COD 4331672). The relaxed volume is 0.1% larger. In the measured cell, the relaxed fractional coordinates put every atom within 0.08 Å of its measured place."], "notes_on_the_results": {"notes": ["Relaxed BaSn₂S₅: space group Pccn, 32 atoms in the primitive cell, 25.24 Å³ per atom, 4.40 g/cm³", "Neighbours: Ba has 10 S at 3.19 to 3.53 Å. Sn has 5 S at 2.46 to 2.61 Å [SnS₅ trigonal bipyramid]. S1 has 2 Sn at 2.52 Å (108° apart) and 2 Ba at 3.38 Å. S2 has 2 Sn at 2.46 and 2.61 Å (90° apart) and 2 Ba at 3.31 and 3.53 Å. S3 has 2 Sn at 2.47 and 2.56 Å (95° apart) and 2 Ba at 3.19 and 3.37 Å. The shortest Sn–Sn distance is 3.60 Å.", "Formation energy: −0.936 eV per atom, from bcc Ba (space group Im-3m), white Sn (space group I4_1/amd; optB86b-vdW puts this form 23 meV per atom lower than grey Sn) and orthorhombic S₈ (space group Fddd).", "Magnetism: no moments survive from a start with parallel spins.", "Band gap (optB86b-vdW): 1.44 eV, indirect, from a point near k = (0, 0, 0.39) to Γ. At their nearest, the two edges' k-points lie 0.22 Å⁻¹ apart. The least direct gap is 1.51 eV, at Γ. Here k is in the reciprocal axes of the conventional cell."]}, "run_times": {"this_calculation": ["The learned potential PET-MAD, first guess at the structure, which DFT may not use (32 atoms): 12 s on 4 vCPUs (AMD EPYC).", "VASP, optB86b-vdW single point, 2 runs (32 atoms): 3.6 min (24 k-points) and 3.9 min (8 k-points, spin-polarised, light settings) on 32 vCPUs (Intel Xeon).", "The learned potential PET-OMat, finite-difference Hessian to precondition DFT's relaxation (32 atoms): 20 s on 4 vCPUs (AMD EPYC).", "VASP, optB86b-vdW relaxation (32 atoms, 8 k-points, 4 steps): 9.0 min on 32 vCPUs (AMD EPYC).", "VASP, optB86b-vdW single point with band energies (32 atoms, 12 k-points, bands at 69 k-points): 24 min on 32 vCPUs (AMD EPYC).", "Together these used 21 vCPU-hours."]}}